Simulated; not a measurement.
{"series": "The resistance that guests add to the Σ3 (110) twist boundary of W (bcc)", "what_changes": "the guest", "about": "These values are gathered from the members' own records, and the series may have further members that aren't given here. A pair of members is compared in the methods that have both. The methods disagree on it if two put it in opposite orders, each by more than any stated margin, and it's otherwise too close to tell if one is within that margin. Signs are counted likewise. A percentage is null where the mean size is within the margin. Agreement between methods doesn't show that they're right.", "quantities": [{"quantity": "the added specific resistance at 1.17 guests per nm², in fΩ m²", "methods_and_checks": ["Landauer transmission from plane-wave DFT, in r²SCAN, PBEsol, LAK (the meta-GGA of Lebeda, Aschebrock and Kümmel) and PBEsol+SOC (with spin–orbit coupling), across one flat, ordered boundary that r²SCAN relaxed from potentials' proposals. The resistance leaves out the perfect crystals' ballistic one. We found no usable measurement of what a known amount of an impurity adds to a boundary's resistance. On elemental metals' clean boundaries this method missed its lab check, as in earlier studies, since real polycrystals resisted up to several times as much. The guests are an ordered array, relaxed from the lowest site that a dilute search found."], "members": [{"member": "B", "note": "The clean boundary has 1.51 fΩ m² in r²SCAN. The methods differ by more than twofold on what the guest adds, so its size is unsettled. In r²SCAN and PBEsol and LAK and PBEsol+SOC this cell or the clean one lacks the second, refined self-consistent run, so their difference is less sure.", "r²SCAN": -0.13, "PBEsol": -0.08, "LAK": -0.38, "PBEsol+SOC": -0.14}, {"member": "C", "note": "The clean boundary has 1.51 fΩ m² in r²SCAN. The methods differ by more than twofold on what the guest adds, so its size is unsettled. In r²SCAN and PBEsol and LAK and PBEsol+SOC this cell or the clean one lacks the second, refined self-consistent run, so their difference is less sure.", "r²SCAN": -0.15, "PBEsol": -0.08, "LAK": -0.45, "PBEsol+SOC": -0.16}, {"member": "N", "note": "The clean boundary has 1.51 fΩ m² in r²SCAN. The methods differ by more than twofold on what the guest adds, so its size is unsettled. In r²SCAN and PBEsol and LAK and PBEsol+SOC this cell or the clean one lacks the second, refined self-consistent run, so their difference is less sure.", "r²SCAN": -0.11, "PBEsol": -0.05, "LAK": -0.43, "PBEsol+SOC": -0.14}, {"member": "Si", "note": "The clean boundary has 1.51 fΩ m² in r²SCAN. The methods differ by more than twofold on what the guest adds, so its size is unsettled. In r²SCAN and PBEsol and LAK and PBEsol+SOC this cell or the clean one lacks the second, refined self-consistent run, so their difference is less sure.", "r²SCAN": 0.1, "PBEsol": 0.11, "LAK": -0.05, "PBEsol+SOC": 0.06}], "agreement": {"margin": 0.045, "all methods": {"on_each_member's_sign": {"agree": 3, "disagree": 1}, "on_each_pair's_order": {"agree": 3, "disagree": 0, "too_close_to_tell": 3}}, "PBEsol against r²SCAN": {"on_each_member's_sign": {"agree": 4, "disagree": 0}, "on_each_pair's_order": {"agree": 3, "disagree": 0, "too_close_to_tell": 3}, "mean_difference": 0.0475, "mean_absolute_difference_as_percent_of_the_mean_size": 38.8, "mean_absolute_difference_in_changes_between_members_as_percent_of_their_mean_size": 24.7}, "LAK against r²SCAN": {"on_each_member's_sign": {"agree": 3, "disagree": 1}, "on_each_pair's_order": {"agree": 3, "disagree": 0, "too_close_to_tell": 3}, "mean_difference": -0.255, "mean_absolute_difference_as_percent_of_the_mean_size": 208.2, "mean_absolute_difference_in_changes_between_members_as_percent_of_their_mean_size": 72.7}, "PBEsol+SOC against r²SCAN": {"on_each_member's_sign": {"agree": 4, "disagree": 0}, "on_each_pair's_order": {"agree": 3, "disagree": 0, "too_close_to_tell": 3}, "mean_difference": -0.0225, "mean_absolute_difference_as_percent_of_the_mean_size": 18.4, "mean_absolute_difference_in_changes_between_members_as_percent_of_their_mean_size": 14.3}}}, {"quantity": "the added specific resistance at 2.35 guests per nm², in fΩ m²", "methods_and_checks": ["Landauer transmission from plane-wave DFT, in r²SCAN, PBEsol, LAK (the meta-GGA of Lebeda, Aschebrock and Kümmel) and PBEsol+SOC (with spin–orbit coupling), across one flat, ordered boundary that r²SCAN relaxed from potentials' proposals. The resistance leaves out the perfect crystals' ballistic one. We found no usable measurement of what a known amount of an impurity adds to a boundary's resistance. On elemental metals' clean boundaries this method missed its lab check, as in earlier studies, since real polycrystals resisted up to several times as much. The guests are an ordered array, relaxed from the lowest site that a dilute search found."], "members": [{"member": "B", "note": "The clean boundary has 1.51 fΩ m² in r²SCAN. The methods differ by more than twofold on what the guest adds, so its size is unsettled. In r²SCAN and PBEsol and LAK and PBEsol+SOC this cell or the clean one lacks the second, refined self-consistent run, so their difference is less sure.", "r²SCAN": -0.13, "PBEsol": -0.09, "LAK": -0.45, "PBEsol+SOC": -0.14}, {"member": "C", "note": "The clean boundary has 1.51 fΩ m² in r²SCAN. The methods differ by more than twofold on what the guest adds, so its size is unsettled. In r²SCAN and PBEsol and LAK and PBEsol+SOC this cell or the clean one lacks the second, refined self-consistent run, so their difference is less sure.", "r²SCAN": -0.14, "PBEsol": -0.06, "LAK": -0.55, "PBEsol+SOC": -0.12}, {"member": "N", "note": "The clean boundary has 1.51 fΩ m² in r²SCAN. The methods differ by more than twofold on what the guest adds, so its size is unsettled. In r²SCAN and PBEsol and LAK and PBEsol+SOC this cell or the clean one lacks the second, refined self-consistent run, so their difference is less sure.", "r²SCAN": -0.04, "PBEsol": 0.03, "LAK": -0.46, "PBEsol+SOC": -0.08}, {"member": "Si", "note": "The clean boundary has 1.51 fΩ m² in r²SCAN. The methods differ by more than twofold on what the guest adds, so its size is unsettled. In r²SCAN and PBEsol and LAK and PBEsol+SOC this cell or the clean one lacks the second, refined self-consistent run, so their difference is less sure.", "r²SCAN": 0.17, "PBEsol": 0.17, "LAK": 0.02, "PBEsol+SOC": 0.05}], "agreement": {"margin": 0.045, "all methods": {"on_each_member's_sign": {"agree": 2, "disagree": 0, "too_close_to_tell": 2}, "on_each_pair's_order": {"agree": 3, "disagree": 0, "too_close_to_tell": 3}}, "PBEsol against r²SCAN": {"on_each_member's_sign": {"agree": 3, "disagree": 0, "too_close_to_tell": 1}, "on_each_pair's_order": {"agree": 5, "disagree": 0, "too_close_to_tell": 1}, "mean_difference": 0.0475, "mean_absolute_difference_as_percent_of_the_mean_size": 39.6, "mean_absolute_difference_in_changes_between_members_as_percent_of_their_mean_size": 26.5}, "LAK against r²SCAN": {"on_each_member's_sign": {"agree": 2, "disagree": 0, "too_close_to_tell": 2}, "on_each_pair's_order": {"agree": 4, "disagree": 0, "too_close_to_tell": 2}, "mean_difference": -0.325, "mean_absolute_difference_as_percent_of_the_mean_size": 270.8, "mean_absolute_difference_in_changes_between_members_as_percent_of_their_mean_size": 88.2}, "PBEsol+SOC against r²SCAN": {"on_each_member's_sign": {"agree": 3, "disagree": 0, "too_close_to_tell": 1}, "on_each_pair's_order": {"agree": 4, "disagree": 0, "too_close_to_tell": 2}, "mean_difference": -0.0375, "mean_absolute_difference_as_percent_of_the_mean_size": 39.6, "mean_absolute_difference_in_changes_between_members_as_percent_of_their_mean_size": 44.1}}}, {"quantity": "the added specific resistance at 4.69 guests per nm², in fΩ m²", "methods_and_checks": ["Landauer transmission from plane-wave DFT, in r²SCAN, PBEsol, LAK (the meta-GGA of Lebeda, Aschebrock and Kümmel) and PBEsol+SOC (with spin–orbit coupling), across one flat, ordered boundary that r²SCAN relaxed from potentials' proposals. The resistance leaves out the perfect crystals' ballistic one. We found no usable measurement of what a known amount of an impurity adds to a boundary's resistance. On elemental metals' clean boundaries this method missed its lab check, as in earlier studies, since real polycrystals resisted up to several times as much. The guests are an ordered array, relaxed from the lowest site that a dilute search found."], "members": [{"member": "B", "note": "The clean boundary has 1.51 fΩ m² in r²SCAN. The methods differ by more than twofold on what the guest adds, so its size is unsettled. In r²SCAN and PBEsol and LAK and PBEsol+SOC this cell or the clean one lacks the second, refined self-consistent run, so their difference is less sure.", "r²SCAN": 0.22, "PBEsol": 0.22, "LAK": -0.09, "PBEsol+SOC": 0.22}, {"member": "C", "note": "The clean boundary has 1.51 fΩ m² in r²SCAN. The methods differ by more than twofold on what the guest adds, so its size is unsettled. In r²SCAN and PBEsol and LAK and PBEsol+SOC this cell or the clean one lacks the second, refined self-consistent run, so their difference is less sure.", "r²SCAN": -0.14, "PBEsol": -0.06, "LAK": -0.59, "PBEsol+SOC": -0.09}, {"member": "N", "note": "The clean boundary has 1.51 fΩ m² in r²SCAN. The methods differ by more than twofold on what the guest adds, so its size is unsettled. In r²SCAN and PBEsol and LAK and PBEsol+SOC this cell or the clean one lacks the second, refined self-consistent run, so their difference is less sure.", "r²SCAN": -0.08, "PBEsol": 0.02, "LAK": -0.54, "PBEsol+SOC": 0.02}, {"member": "Si", "note": "The clean boundary has 1.51 fΩ m² in r²SCAN. The methods differ by more than twofold on what the guest adds, so its size is unsettled. In r²SCAN and PBEsol and LAK and PBEsol+SOC this cell or the clean one lacks the second, refined self-consistent run, so their difference is less sure.", "r²SCAN": 0.1, "PBEsol": 0.16, "LAK": -0.27, "PBEsol+SOC": 0.12}], "agreement": {"margin": 0.045, "all methods": {"on_each_member's_sign": {"agree": 1, "disagree": 2, "too_close_to_tell": 1}, "on_each_pair's_order": {"agree": 6, "disagree": 0}}, "PBEsol against r²SCAN": {"on_each_member's_sign": {"agree": 3, "disagree": 0, "too_close_to_tell": 1}, "on_each_pair's_order": {"agree": 6, "disagree": 0}, "mean_difference": 0.06, "mean_absolute_difference_as_percent_of_the_mean_size": 44.4, "mean_absolute_difference_in_changes_between_members_as_percent_of_their_mean_size": 25.4}, "LAK against r²SCAN": {"on_each_member's_sign": {"agree": 2, "disagree": 2}, "on_each_pair's_order": {"agree": 6, "disagree": 0}, "mean_difference": -0.397, "mean_absolute_difference_as_percent_of_the_mean_size": 294.4, "mean_absolute_difference_in_changes_between_members_as_percent_of_their_mean_size": 42.1}, "PBEsol+SOC against r²SCAN": {"on_each_member's_sign": {"agree": 3, "disagree": 0, "too_close_to_tell": 1}, "on_each_pair's_order": {"agree": 6, "disagree": 0}, "mean_difference": 0.0425, "mean_absolute_difference_as_percent_of_the_mean_size": 31.5, "mean_absolute_difference_in_changes_between_members_as_percent_of_their_mean_size": 26.2}}}]}